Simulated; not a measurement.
{"formula": "Mn3Cr2Si3O12", "space_group": "Ia-3d", "property": "electric field gradients and quadrupole couplings", "method": {"name": "r²SCAN+U (U = 1.7 eV on Mn and 1 eV on Cr)", "program": "dft", "known_error": "In our tests on 74 crystals, none a known magnet or with a U, 83 quadrupole couplings lay typically 10% from the measured ones, but small ones can be far off, and in four salts with nearly degenerate d orbitals Fe's Mössbauer splittings were mostly 1.6 to 3 times too large."}, "notes": ["The gradients are for atoms at rest. Vzz is the tensor's principal value of largest size. A coupling is the size of eQVzz/h, for the isotope's tabulated quadrupole moment Q (Stone, IAEA, INDC(NDS)-0833, 2021).", "The gradients are those of the magnetic state, whose order, uneven filling of the orbitals or slight distortion can give a site a gradient or an asymmetry that the structure's symmetry forbids. Where it makes a site's atoms differ, the largest is given. An NQR line leaves out the hyperfine field of that order, which would split it.", "The remaining notes are on the crystal's structure and ground state.", "In our tests on oxides, the gap in r²SCAN with a U missed measured ones by 0.5 eV on average, and was about as often too wide as too narrow.", "r²SCAN+U can choose the wrong magnetic order, or give one to a crystal that really has none."], "values": {"sites": {"Mn": {"Vzz_1e21_V_per_m2": -3.42, "asymmetry": 0.09, "Vzz_axis": "along ⟨100⟩", "isotope": "55Mn", "quadrupole_coupling_size_MHz": 27.3, "highest_NQR_line_MHz": 8.17}, "Cr": {"Vzz_1e21_V_per_m2": 0.4, "asymmetry": 0.0, "isotope": "53Cr", "quadrupole_coupling_size_MHz": 1.45, "highest_NQR_line_MHz": 0.727}, "Si": {"Vzz_1e21_V_per_m2": -1.75, "asymmetry": 0.0}, "O": {"Vzz_1e21_V_per_m2": 5.61, "asymmetry": 0.44, "isotope": "17O", "quadrupole_coupling_size_MHz": 3.47, "highest_NQR_line_MHz": 1.01}}}, "structure": {"cell": {"a": 11.782}, "sites": [["Mn", "24c", 0.125, 0, 0.25], ["Cr", "16a", 0, 0, 0], ["Si", "24d", 0.375, 0, 0.25], ["O", "96h", 0.036, 0.0509, 0.6558]], "relaxed_in": "r²SCAN+U (U = 1.7 eV on Mn and 1 eV on Cr)", "starting_structure": "a calculated one from the Materials Project"}, "ground_state": {"method": "r²SCAN+U", "program": "dft", "energy_above_hull_meV_per_atom": 14, "magnetic_order": "ferromagnetic"}, "notes_on_the_results": {"notes": ["Among the atoms of Mn, Vzz lies along 3 different directions.", "By Löwdin's projections, Mn's d orbitals hold 5.20 electrons, and dxy + dx²−y² − (dxz + dyz)/2 − dz² is −0.03, with z along the axis of Vzz. These counts move charge from anions to cations, so they compare only between sites with like neighbours, and to about 0.03 electron. A positive imbalance makes Vzz more positive, but uneven p orbitals, which aren't counted, often outweigh it."]}, "run_times": {"this_property": ["r²SCAN+U single point with electric field gradients (80 atoms, 4×4×4 k-mesh, spin-polarised): 81 s on 16 vCPUs (AMD EPYC).", "r²SCAN+U single point (80 atoms, 4×4×4 k-mesh, spin-polarised): 2.0 min on 16 vCPUs (AMD EPYC).", "Together these used 54 vCPU-minutes."]}}